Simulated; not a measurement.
{"formula": "Ag6SiO4(SeO4)", "space_group": "I4_1/amd", "property": "vacancy", "of": {"defect": "O vacancy", "site": ["O", "16h", 0, 0.057, 0.4268], "charge": 0}, "method": {"name": "r²SCAN supercell, relaxed in a fixed cell", "program": "dft", "known_error": "In 25 pure metals the vacancy's energy was 0.3 eV from the measured one on average and up to 1.1 eV off, and O's in twelve oxides 0.8 eV and up to 1.9; no alloy or metallic compound was checked, and of magnetic compounds only two oxides, whose O vacancies were 0.3 and 0.9 eV too high."}, "notes": ["It is in a supercell of 64 atoms that repeats every 9.9 Å.", "In the compound the chemical potential of O is at most its element's, and wherever it is lower, the vacancy costs less by as much.", "An element's sites are numbered in the order in which the structure lists them.", "The remaining notes are on the crystal's structure and ground state.", "r²SCAN puts Cu's and Ag's filled d levels too high, so such a compound's gap is typically 0.8 to 1.5 eV too narrow, and can close."], "structure": {"origin_choice": 2, "cell": {"a": 7.024, "c": 18.122}, "sites": [["Ag", "8e", 0, 0.25, 0.111], ["Ag", "16f", 0.2022, 0, 0], ["Si", "4a", 0, 0.75, 0.125], ["Se", "4b", 0, 0.25, 0.375], ["O", "16h", 0, 0.057, 0.4268], ["O", "16h", 0, 0.0577, 0.8231]], "relaxed_in": "r²SCAN", "starting_structure": "a guess, made by putting other elements into another crystal's structure, and relaxing or resizing it with learned potentials"}, "values": {"formation_energy_with_its_atom_put_in_its_element_eV": 0.76, "the_same_with_no_atom_moved_eV": 1.38, "element_as": "O₂ molecules", "change_of_net_moment_muB": 0.0}, "ground_state": {"method": "r²SCAN", "program": "dft", "energy_above_hull_meV_per_atom": 0, "magnetic_order": "none"}, "notes_on_the_results": {"notes": ["Of the sites that DFT relaxed, the cheapest is O1.", "Relaxing moves the nearest atom, Se, by 0.28 Å inwards.", "A learned potential (PET-OMat) gave DFT its first guess, and found no other low minimum by pushing the atoms around this vacancy. From the undistorted crystal, DFT reached the same energy. A further site was relaxed only with that potential, which puts O2 higher, though it can misrank them."]}, "run_times": {"this_property": ["The learned potential PET-OMat, relaxations of a supercell with a vacancy (63 atoms, 2 defect positions): 2.6 min on 16 vCPUs (AMD EPYC).", "r²SCAN relaxation in a fixed cell, 3 runs (16 k-points): from 32 s (63 atoms, 6 steps) to 76 s (64 atoms, 5 steps) on 16 vCPUs, summing to 3.0 min.", "r²SCAN single point, 7 runs: from 19 s (63 atoms, 16 k-points) to 6.9 min (63 atoms, 180 k-points) on 16 vCPUs, summing to 12 min.", "r²SCAN single point (32 atoms, 32 k-points): 26 s on 4 vCPUs (Intel Xeon).", "Together these used 4.6 vCPU-hours.", "Its runs, timed or not, include those on the perfect crystal, but not any shared ones behind its element's energy."]}}